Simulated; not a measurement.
{"formula": "AgBSe2", "space_group": "C2/m", "property": "relaxed structure and formation energy", "method": {"name": "r²SCAN+rVV10", "program": "dft", "known_error": "On layered crystals in our tests, it missed measured formation enthalpies by 0.08 eV per atom and volumes by 1.9% on average. Its competing phases and elements may have used any of our builds. Put on one zero, their energies agreed within 0.13 meV per atom in nine of ten, but about one magnetic run in fifty ended in another state."}, "notes": ["The hull is built from a list of measured and predicted phases of these elements, in the same method. Most of those were relaxed by a learned potential and then loosely by DFT, which in a few left the potential's cell as it was.", "In our tests the cohesive energies of 22 transition metals missed by 0.4 eV per atom on average, and a compound carries its elements' errors in proportion.", "A label such as Se1 counts that element's sites, in the structure's order.", "The formation energy is relative to fcc Ag, α-rhombohedral B and trigonal Se.", "r²SCAN+rVV10 puts Cu's and Ag's filled d levels too high, so such a compound's gap is typically 0.6 to 1.1 eV too narrow, and can close."], "structure": {"cell": {"a": 11.867, "b": 8.044, "c": 4.133, "beta": 102.74}, "sites": [["Ag", "4e", 0.25, 0.25, 0], ["B", "4i", 0.0965, 0, 0.4394], ["Se", "4h", 0, 0.1937, 0.5], ["Se", "4i", 0.2532, 0, 0.3834]], "relaxed_in": "r²SCAN+rVV10", "before_relaxation": {"source": "a calculated one from the Alexandria database", "space_group": "P1", "cell": {"a": 4.531, "b": 7.465, "c": 7.677, "alpha": 63.3, "beta": 88.45, "gamma": 88.25}, "sites": [["Ag", "1a", 0, 0, 0], ["Ag", "1a", 0.4699, 0.5616, 0.5652], ["B", "1a", 0.5887, 0.0345, 0.6743], ["B", "1a", 0.7906, 0.8553, 0.4978], ["Se", "1a", 0.492, 0.1806, 0.8249], ["Se", "1a", 0.6134, 0.1308, 0.3905], ["Se", "1a", 0.7435, 0.75, 0.7892], ["Se", "1a", 0.9864, 0.7189, 0.3612]]}}, "values": {"formation_energy_eV_per_atom": -0.048, "energy_above_hull_meV_per_atom": 124, "cohesive_energy_eV_per_atom": 3.77, "band_gap_eV": 1.06, "gap_is_direct": false, "least_direct_gap_eV": 1.34, "density_g_per_cm3": 4.77, "volume_Å3_per_atom": 24.05, "magnetic_order": "none", "dimensions_of_bonding": 2, "is_polar": false, "nearest_neighbours_Å": {"B–Se": 1.92, "Ag–Se": 2.56}, "neighbours": {"Ag": "6 Se (2 at 2.56 and 4 at 3.25 Å, the nearest two 180° apart)", "B": "3 Se (1 at 1.92 and 2 at 1.98 Å)", "Se1": "2 B at 1.98 Å (76° apart) and 2 Ag at 3.25 Å", "Se2": "1 B at 1.92 Å and 4 Ag (2 at 2.56 and 2 at 3.25 Å)"}, "shortest_distances_of_other_pairs_Å": {"Ag–B": 3.3}, "lowest_mixture_of_other_formulas": [{"formula": "BSe", "space_group": "C2/m", "share_of_atoms": 0.5, "formation_energy_eV_per_atom": -0.238, "structure_is_from": "our own calculations"}, {"formula": "AgSe2", "space_group": "Pa-3", "share_of_atoms": 0.25, "formation_energy_eV_per_atom": -0.088, "structure_is_by_analogy": true}, {"formula": "Ag2Se", "space_group": "P2_12_12_1", "share_of_atoms": 0.25, "formation_energy_eV_per_atom": -0.125, "structure_is_from": "the Materials Project"}], "energy_above_that_mixture_meV_per_atom": 124}, "notes_on_the_results": {"notes": ["DFT reaches this structure both by itself and after a learned potential has taken the relaxation's first steps. No distortion of lower symmetry was looked for, except any that an order of spins or orbitals brings, so the crystal may be unstable against one.", "The crystal's relaxation began in space group P1 with 8 atoms in the primitive cell, and ended within 0.03 Å of the higher symmetry of space group C2/m.", "Through its 6 Se, Ag shares edges with 4 Ag and 2 B, and corners with 6 Ag (Ag–Se–Ag 164 to 166°) and 4 B. Through its 3 Se, B shares edges with 2 Ag and 1 B, and corners with 4 Ag.", "The strongest bonds, judged by their lengths, form layers, and the shortest contact between those is Ag–Se at 3.25 Å. The longer bonds between the layers would make it count as three-dimensional if all were about 0.1 Å shorter, so calling it layered says little about how firmly the layers hold.", "Another structure of this formula, one built by analogy with a form of CuBSe₂, in space group I-42d, lies 78 meV per atom below the crystal. That structure has a formation energy of −0.127 eV per atom and 18.8 Å³ per atom, and is listed with 8 atoms in its primitive cell. On its own mesh of k-points, that structure's gap is 2.0 eV in r²SCAN+rVV10.", "No moments survive from a start with parallel spins.", "The band gap is indirect, from the zone-boundary point k = (1, 0, −0.5) to Γ. The least direct gap lies at Γ. Here k is in the reciprocal axes of the conventional cell."]}, "run_times": {"relaxation_and_ground_state": ["The learned potential PET-MAD, first guess at the structure, which DFT may not use (8 atoms): 12 s on 4 vCPUs (Intel Xeon).", "r²SCAN+rVV10 single point, 2 runs (8 atoms, spin-polarised): 24 s (45 k-points) and 26 s (48 k-points) on 4 vCPUs (AMD EPYC).", "r²SCAN+rVV10 relaxation, 5 runs (8 atoms): from 11 s (36 k-points, 5 steps) to 27 s (225 k-points, 5 steps) on 16 vCPUs (AMD EPYC), summing to 79 s.", "r²SCAN+rVV10 single point with band energies (8 atoms, 54 k-points, bands at 179 k-points): 13 s on 16 vCPUs (AMD EPYC).", "r²SCAN+rVV10 single point with band energies (8 atoms, 54 k-points, bands at 14 k-points): 14 s on 4 vCPUs (AMD EPYC).", "Together these used 30 vCPU-minutes."]}}